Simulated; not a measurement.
{"formula": "Ni3Au2Ga8", "space_group": "Cmmm", "property": "Bader charges", "method": {"name": "r²SCAN, with Bader's analysis of the density", "program": "our DFT code", "known_error": "In our tests on over 100 crystals, our DFT code's and VASP's mean charges of an element differed by 0.01 e in the median, and by about 0.3 e at most, in perchlorates, where our DFT code's match a calculation with all the electrons."}, "notes": ["Sites are numbered by element in the order of the structure's list, and are given only where an element's atoms differ by 0.05 e or more.", "A Bader charge is not an oxidation state: in a salt it's usually smaller, and in an alloy it also counts how the atoms share the space.", "Our own script averages the atoms' charges, and gives any maximum of the density on a bond between two like atoms of a non-metal or metalloid to those atoms.", "Electrons between the atoms, as in an electride, count as an atom's unless the density has a maximum there.", "The values leave out spin–orbit coupling."], "values": {"mean_charges_e": {"Ni": -0.45, "Au": -0.98, "Ga": 0.41}, "charges_of_unlike_sites_e": {"Ni1": -0.23, "Ni2": -0.56}, "mean_basin_volumes_Å3": {"Ni": 12.9, "Au": 24.1, "Ga": 14.5}}, "structure": {"cell": {"a": 7.894, "b": 13.109, "c": 3.927}, "sites": [["Ni", "2a", 0, 0, 0], ["Ni", "4h", 0.2356, 0, 0.5], ["Au", "4i", 0, 0.2582, 0], ["Ga", "4j", 0, 0.1233, 0.5], ["Ga", "4j", 0, 0.3979, 0.5], ["Ga", "8p", 0.2491, 0.3861, 0]], "relaxed_in": "r²SCAN", "starting_structure": "a calculated one from the Alexandria database"}, "ground_state": {"method": "r²SCAN", "program": "our DFT code", "energy_above_hull_meV_per_atom": 73, "magnetic_order": "none"}, "run_times": {"this_property": ["Our DFT code, r²SCAN single point with Bader charges (13 atoms, 480 k-points): 18 s on 16 vCPUs (AMD EPYC)."]}}